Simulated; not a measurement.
{"formula": "GeSi", "space_group": "F-43m", "property": "a dopant's or impurity's charge states, levels and formation energy", "of": {"defect": "Cd on Ge's site"}, "series": ["Guests on Ge's site in GeSi (F-43m)", "Cd on Ge's site in different crystals"], "results": {"r²SCAN": {"method": {"name": "r²SCAN supercell at one k-point, searched from several starting structures in PBEsol, corrected for its size, and set against HSE06's band edges, with the energies of the states that are stable or nearly so from a larger supercell of 128 atoms at four k-points", "program": "VASP 6.6.1 for the supercells and the alignment of the band edges, and our DFT code for the host's permittivities, gap in HSE06 and competing phases, with our own scripts for the search, the relaxations and the size correction", "known_error": "As it's run here, against 16 measured levels of s and p elements on a site (12 in Si or Ge), this method was 0.09 eV off on average, or 7% of the gap (34% at worst), where guessing mid-gap is 31% off. That passed our mark. It gave no value for 2 more. The tests of the method as it's run here weren't blind: the calculation, and our rules for which values count, were refined after results on those cases had been seen, though nothing was fitted to them. Formation energies were checked only for 8 interstitial 3d metals in Si, and were 0.43 eV (16%) from measured ones on average, and mostly too low.", "formation_energies": "They are VASP's, all shifted by under 0.01 eV, which is our DFT code's difference from it on single points at a charge of −1, each with its own elements. That is because VASP's PAW files here are lighter."}, "values": {"host_band_gap_in_HSE06_eV": 1.09, "stable_charges": [0, -1, -2], "transition_levels": [{"charges": "0/-1", "above_valence_band_eV": 0.41, "below_conduction_band_eV": 0.69}, {"charges": "-1/-2", "above_valence_band_eV": 0.8, "below_conduction_band_eV": 0.3}], "formation_energy_with_fermi_level_at_valence_band_top_eV": {"0": 2.41, "-1": 2.82, "-2": 3.62}, "formation_energy_with_fermi_level_in_mid_gap_eV": 2.27, "growth_for_these_energies": {"favours_the_defect": "most", "chemical_potentials_from_elements_at_0_K_eV": {"Cd": 0.0, "Ge": 0.0}, "in_equilibrium_with": ["the phases into which the crystal would decompose, in its place", "elemental Cd", "elemental Ge"]}, "unpaired_electrons": {"0": 2, "-1": 1, "-2": 0}, "capture_of_a_carrier": {"check_of_the_relaxation_energy": {"method": "r²SCAN in VASP, on its own structures, corrected for each cell's size", "in_the_first_supercell_at_one_k_point_eV": 0.15, "in_128_atoms_with_four_k_points_eV": 0.08, "note": "With those four the defect's level is a partly filled band, which can hide a real Jahn–Teller distortion, so that cell's value may itself be too low."}, "doubt": "In r²SCAN a larger supercell with four k-points makes the relaxation energy 47% lower. With those four the defect's level is a partly filled band, which can hide a real Jahn–Teller distortion, so that cell's value may itself be too low. Neither cell's value is known to be right. This capture's own is the first cell's, so it and the distance, Huang–Rhys factor, barrier and emission that go with it can't be trusted. The zero-phonon line doesn't depend on it.", "charge_before": 0, "captures": "electron", "zero_phonon_line_eV": 0.69, "relaxation_energy_eV": 0.15, "mean_phonon_energy_meV": 36, "huang_rhys_factor": null, "classical_barrier_to_nonradiative_capture_eV": null, "emission_peak_if_radiative_eV": null, "emission_width_at_300_K_eV": null}}, "bader_charges": {"method": "Bader's partition of r²SCAN's density in our DFT code, on VASP's structures and spins, in units of e. They are usually much smaller than formal charges.", "by_the_cell's_charge": {"0": {"guest": 0.02, "atom_that_it_replaces": -0.34, "nearest_neighbours": [{"element": "Si", "count": 4, "mean_charge": 0.27, "in_the_perfect_crystal": 0.34}]}, "−1": {"guest": -0.05, "atom_that_it_replaces": -0.34, "nearest_neighbours": [{"element": "Si", "count": 4, "mean_charge": 0.32, "in_the_perfect_crystal": 0.34}]}, "−2": {"guest": -0.12, "atom_that_it_replaces": -0.34, "nearest_neighbours": [{"element": "Si", "count": 4, "mean_charge": 0.39, "in_the_perfect_crystal": 0.34}]}}}, "second_code": {"method": "Our DFT code repeated the stable states in r²SCAN as single points on VASP's structures and spins, with its own PAW files and its own energies of the elements. It then searched each for a lower electronic state, with the spin free and the atoms held. The structures, the band edges, any change in a larger supercell and any hydrogen-like estimate are taken from the first calculation, so those aren't checked.", "levels_above_valence_band": {"(0/−1)": {"VASP_eV": 0.41, "dft_eV": 0.41, "difference_as_percent_of_the_gap": 0.2}, "(−1/−2)": {"VASP_eV": 0.8, "dft_eV": 0.8, "difference_as_percent_of_the_gap": -0.1}}, "formation_energy_from_the_elements_in_mid_gap": {"VASP_eV": 2.27, "dft_eV": 2.27, "difference_as_percent": -0.1}, "search_by_charge": {"0": "It found a state 0.13 eV below its first run, with opposed moments and no net spin.", "−1": "It found no state more than 0.05 eV lower.", "−2": "It found no state more than 0.05 eV lower."}}, "g0w0": {"method": "Our DFT code ran G₀W₀ from r²SCAN, without spin–orbit coupling, on the host's own cell, with a k-mesh of 4×4×4, and on the defect's closed shells, with the supercell's 54 sites and one k-point. A closed shell's quasiparticle gives the level with the atoms held, and our own code corrects that for the cell's size, taking its charge as a point. VASP's energy of the relaxation that follows is added where an electron leaves, and subtracted where one arrives. A level that takes several electrons at once is the mean of its steps. These levels weren't converged in the cell's size or checked against measurements, and a d or f level can depend strongly on the functional from which G₀W₀ starts.", "host's_gap_eV": 1.18, "levels": {"(−1/−2)": {"r²SCAN's_level_as_percent_of_HSE06's_gap": 73, "G₀W₀'s_level_above_its_valence_band_eV": 0.76, "as_percent_of_its_gap": 65, "steps": [{"from_charge": -2, "to_charge": -1, "G₀W₀'s_level_with_the_atoms_held_eV": 0.82, "r²SCAN's_relaxation_energy_eV": 0.13, "change_in_a_larger_supercell_eV": -0.19}]}}}}, "HSE06": {"method": {"name": "HSE06 supercell at one k-point, with the atoms relaxed from where r²SCAN left them after a search in PBEsol, and corrected for its size, with r²SCAN's changes of energy in a larger supercell of 128 atoms at four k-points", "program": "Our DFT code, after the semilocal runs in VASP 6.6.1, with our own scripts for the search, the relaxations and the size correction", "known_error": "As it's run here, against 18 measured levels of s and p elements on a site (13 in Si or Ge), this method was 0.08 eV off on average, or 9% of the gap (36% at worst), and mostly too high, where guessing mid-gap is 32% off. That passed our mark. The tests of the method as it's run here weren't blind: the calculation, and our rules for which values count, were refined after results on those cases had been seen, though nothing was fitted to them."}, "values": {"host_band_gap_eV": 1.09, "stable_charges": [0, -1, -2], "transition_levels": [{"charges": "0/-1", "above_valence_band_eV": 0.54, "below_conduction_band_eV": 0.56}, {"charges": "-1/-2", "above_valence_band_eV": 0.71, "below_conduction_band_eV": 0.38}]}}, "DD-RSH-CAM": {"method": {"name": "DD-RSH-CAM supercell at one k-point, with the atoms relaxed from where r²SCAN left them after a search in PBEsol, and corrected for its size, with r²SCAN's changes of energy in a larger supercell of 128 atoms at four k-points", "program": "Our DFT code, after the semilocal runs in VASP 6.6.1, with our own scripts for the search, the relaxations and the size correction", "known_error": "As it's run here, against 16 measured levels of s and p elements on a site (13 in Si or Ge), this method was 0.10 eV off on average, or 10% of the gap (42% at worst), and mostly too high, where guessing mid-gap is 31% off. That passed our mark. It gave no value for 2 more. The tests of the method as it's run here weren't blind: the calculation, and our rules for which values count, were refined after results on those cases had been seen, though nothing was fitted to them."}, "values": {"host_band_gap_eV": 1.01, "stable_charges": [0, -1, -2], "transition_levels": [{"charges": "0/-1", "above_valence_band_eV": 0.58, "below_conduction_band_eV": 0.43}, {"charges": "-1/-2", "above_valence_band_eV": 0.74, "below_conduction_band_eV": 0.27}], "capture_of_a_carrier": {"charge_before": -1, "captures": "hole", "zero_phonon_line_eV": 0.58, "relaxation_energy_eV": 0.08, "mean_phonon_energy_meV": null, "huang_rhys_factor": null, "classical_barrier_to_nonradiative_capture_eV": 0.73, "emission_peak_if_radiative_eV": 0.49, "emission_width_at_300_K_eV": null}}}}, "formation_energy_from_the_elements_in_mid_gap": {"about": "The guest comes from its element at 0 K, and any atom that it replaces returns to its own, so no compound limits their chemical potentials. The Fermi level is in the middle of HSE06's gap, and each method has its own lowest charge there. The elements have r²SCAN's structures and magnetic orders in each method, but for weak moments and moves worth under 0.05 eV, and any change that r²SCAN found in a larger supercell is added in each. Unless it's noted otherwise, the r²SCAN and rev-vdW-DF2 values are VASP's, shifted by our DFT code's difference from it on single points in r²SCAN. The HSE06 value comes from the same code and supercells as its levels, with no dispersion forces. The rev-vdW-DF2 value comes from single points in VASP on r²SCAN's structures and spins, at each charge within 0.5 eV of the lowest in r²SCAN. HSE06's and rev-vdW-DF2's formation energies haven't been checked against measurements.", "r²SCAN": {"program": "VASP, shifted towards our DFT code", "charge": -1, "energy_eV": 2.27}, "HSE06": {"program": "our DFT code", "charge": -1, "energy_eV": 2.47, "by_charge_with_fermi_level_at_valence_band_top_eV": {"0": 2.48, "−1": 3.02, "−2": 3.73}}, "rev-vdW-DF2": {"program": "VASP, shifted towards our DFT code", "charge": -1, "energy_eV": 2.15}, "agreement": {"on_the_sign": "they agree", "spread_eV": 0.32, "spread_as_percent_of_the_mean_size": 14}}, "explaining_quantities": {"about": "These are for the first supercell, and the charges that came out stable, except those whose energy is only an estimate. Each functional relaxes from the last one's structure, and stops once it's predicted to gain under 8 meV more (16 in r²SCAN, after its first step), so distances may be a few hundredths of an Å off its own minimum, or still the last one's. One k-point can split bonds that should be equal, by as much as 6% for a soft centre in a narrow gap, and so a splitting of that size doesn't show a real distortion. A guest's move off its site may be false too. Orbitals are Kohn–Sham ones at the supercell's one k-point, which misses the band edges, and count from that functional's own valence-band top with no correction for the cell's charge, so they aren't transition levels. The nearest atoms needn't all be bonded.", "host_band_edges_on_r²SCAN's_structure_with_the_mean_potentials_aligned": {"r²SCAN": {"valence_band_top_eV": 0.0, "conduction_band_bottom_eV": 0.78}, "HSE06": {"valence_band_top_eV": -0.21, "conduction_band_bottom_eV": 0.89}}, "host_static_permittivity_in_r²SCAN_principal_values": [13.0, 13.0, 13.0], "r²SCAN": {"moments_and_shares": "within VASP's atomic spheres", "nearest_atoms_of_the_replaced_atom_Å": {"Si": [2.4, 2.4, 2.41, 2.4]}, "by_charge": {"0": {"nearest_atoms_Å": {"Si": [2.47, 2.5, 2.56, 2.56]}, "guest_off_its_site_Å": 0.04, "largest_move_of_a_host_atom_Å": 0.14, "the_cell's_moment_μB": 2, "moment_on_the_guest_μB": 0.14, "highest_filled_orbital": {"eV": 0.12, "percent_on_the_guest": 8}, "lowest_empty_orbital": {"eV": 0.13, "percent_on_the_guest": 17}}, "-1": {"nearest_atoms_Å": {"Si": [2.44, 2.44, 2.5, 2.5]}, "guest_off_its_site_Å": 0.02, "largest_move_of_a_host_atom_Å": 0.11, "the_cell's_moment_μB": 1, "moment_on_the_guest_μB": 0.07, "highest_filled_orbital": {"eV": 0.24, "percent_on_the_guest": 10}, "lowest_empty_orbital": {"eV": 0.57, "percent_on_the_guest": 14}}, "-2": {"no_atom_moved_in_this_functional": true, "nearest_atoms_Å": {"Si": [2.42, 2.42, 2.42, 2.42]}, "guest_off_its_site_Å": 0.03, "largest_move_of_a_host_atom_Å": 0.05, "the_cell's_moment_μB": 0, "highest_filled_orbital": {"eV": 0.37, "percent_on_the_guest": 13}, "lowest_empty_orbital": {"eV": 1.25, "percent_on_the_guest": 1}}}}, "HSE06": {"moments_and_shares": "Hirshfeld's and Voronoi's, in our DFT code", "nearest_atoms_of_the_replaced_atom_Å": {"Si": [2.4, 2.4, 2.41, 2.4]}, "by_charge": {"0": {"nearest_atoms_Å": {"Si": [2.43, 2.43, 2.58, 2.58]}, "guest_off_its_site_Å": 0.06, "largest_move_of_a_host_atom_Å": 0.18, "the_cell's_moment_μB": 0, "highest_filled_orbital": {"eV": -0.19, "percent_on_the_guest": 14}, "lowest_empty_orbital": {"eV": 0.67, "percent_on_the_guest": 10}}, "-1": {"no_atom_moved_in_this_functional": true, "nearest_atoms_Å": {"Si": [2.44, 2.44, 2.5, 2.5]}, "guest_off_its_site_Å": 0.02, "largest_move_of_a_host_atom_Å": 0.11, "the_cell's_moment_μB": 1, "moment_on_the_guest_μB": 0.15, "highest_filled_orbital": {"eV": 0.15, "percent_on_the_guest": 8}, "lowest_empty_orbital": {"eV": 0.83, "percent_on_the_guest": 13}}, "-2": {"nearest_atoms_Å": {"Si": [2.44, 2.44, 2.44, 2.45]}, "guest_off_its_site_Å": 0.02, "largest_move_of_a_host_atom_Å": 0.06, "the_cell's_moment_μB": 0, "highest_filled_orbital": {"eV": 0.34, "percent_on_the_guest": 12}, "lowest_empty_orbital": {"eV": 1.59, "percent_on_the_guest": 0}}}}, "DD-RSH-CAM": {"moments_and_shares": "Hirshfeld's and Voronoi's, in our DFT code", "nearest_atoms_of_the_replaced_atom_Å": {"Si": [2.4, 2.4, 2.41, 2.4]}, "by_charge": {"0": {"nearest_atoms_Å": {"Si": [2.44, 2.44, 2.58, 2.58]}, "guest_off_its_site_Å": 0.04, "largest_move_of_a_host_atom_Å": 0.19, "the_cell's_moment_μB": 0, "highest_filled_orbital": {"eV": -0.13, "percent_on_the_guest": 14}, "lowest_empty_orbital": {"eV": 0.7, "percent_on_the_guest": 10}}, "-1": {"nearest_atoms_Å": {"Si": [2.45, 2.45, 2.51, 2.52]}, "guest_off_its_site_Å": 0.02, "largest_move_of_a_host_atom_Å": 0.12, "the_cell's_moment_μB": 1, "moment_on_the_guest_μB": 0.14, "highest_filled_orbital": {"eV": 0.18, "percent_on_the_guest": 9}, "lowest_empty_orbital": {"eV": 0.86, "percent_on_the_guest": 12}}, "-2": {"nearest_atoms_Å": {"Si": [2.45, 2.45, 2.45, 2.45]}, "guest_off_its_site_Å": 0.02, "largest_move_of_a_host_atom_Å": 0.07, "the_cell's_moment_μB": 0, "highest_filled_orbital": {"eV": 0.37, "percent_on_the_guest": 11}, "lowest_empty_orbital": {"eV": 1.49, "percent_on_the_guest": 0}}}}}, "structure": {"host": {"relaxed_in": "r²SCAN", "relaxed_by": "our DFT code", "cell": {"a": 5.547}, "sites": [["Ge", "4a", 0, 0, 0], ["Si", "4c", 0.25, 0.25, 0.25]], "starting_structure": "a calculated one from the Materials Project"}, "defect_in_r²SCAN": {"supercell_vectors_Å": [[-8.32, 0.0, 8.32], [0.0, 8.32, 8.32], [-8.32, 8.32, 0.0]], "the_16_nearest_atoms_from_the_guest_by_charge_Å": {"0": [["Si", -1.45, 1.37, -1.46], ["Si", 1.48, 1.37, 1.48], ["Si", -1.45, -1.49, 1.48], ["Si", 1.48, -1.49, -1.46], ["Ge", -2.78, 2.74, -0.02], ["Ge", -0.02, 2.74, -2.78], ["Ge", 2.78, 2.74, 0.01], ["Ge", 0.02, 2.74, 2.78], ["Ge", -2.78, -2.8, 0.0], ["Ge", -2.79, -0.01, 2.8], ["Ge", 0.0, -2.8, -2.78], ["Ge", 2.79, 0.0, -2.79], ["Ge", -2.79, -0.02, -2.8], ["Ge", 2.79, -2.81, 0.01], ["Ge", 0.01, -2.81, 2.8], ["Ge", 2.81, -0.03, 2.81]], "-1": [["Si", 1.41, 1.4, 1.42], ["Si", -1.41, 1.4, -1.42], ["Si", 1.41, -1.49, -1.42], ["Si", -1.42, -1.49, 1.42], ["Ge", -2.76, -0.02, 2.76], ["Ge", 2.76, -0.02, -2.77], ["Ge", 2.77, 0.02, 2.77], ["Ge", -2.78, 2.76, -0.03], ["Ge", -0.03, 2.76, -2.78], ["Ge", 2.77, 2.77, 0.03], ["Ge", 0.03, 2.77, 2.78], ["Ge", -2.77, 0.02, -2.78], ["Ge", 2.78, -2.81, -0.01], ["Ge", -0.01, -2.81, 2.78], ["Ge", -2.79, -2.81, 0.0], ["Ge", 0.0, -2.81, -2.79]], "-2": [["Si", -1.38, 1.42, -1.39], ["Si", -1.42, -1.36, 1.41], ["Si", 1.39, 1.43, 1.38], ["Si", 1.41, -1.36, -1.42], ["Ge", -0.04, -2.74, 2.76], ["Ge", 2.77, -2.74, -0.05], ["Ge", 2.76, 0.07, 2.75], ["Ge", -2.77, -2.75, 0.03], ["Ge", 0.04, -2.75, -2.78], ["Ge", -2.76, 0.07, -2.77], ["Ge", -2.77, 2.79, -0.04], ["Ge", 0.03, 2.79, 2.77], ["Ge", -0.03, 2.79, -2.78], ["Ge", 2.77, 2.79, 0.03], ["Ge", -2.79, 0.0, 2.78], ["Ge", 2.78, 0.0, -2.79]]}}}, "notes": {"on all the methods": ["Charges from +2 to −2 were calculated, in a supercell of 54 atoms whose images lie 11.8 Å apart. There, at one mean-value k-point, away from Γ, VASP relaxed 34 defect structures with PBEsol, and then, with r²SCAN, the best at each charge that the defect held. A relaxation stops, often at its first step in the second functional, once it is predicted to gain under 4 meV more in the first or 8 meV in the second (16 after its first step), and that gain is counted. One that runs out of steps may have up to 50 meV left. The size correction (after Kumagai and Oba) uses a static permittivity of 13.0. Of the structures in PBEsol, 20 began from random distortions, at charges of +2, +1, 0, −1 and −2. Where PBEsol left other forms near the best there, the lowest few were relaxed in r²SCAN too. That stage found no clearly lower state that is counted.", "Only the nearest neighbours are listed, so longer bonds may be left out.", "Every value leaves out spin–orbit coupling, which in r²SCAN narrows the host's gap by 0.06 eV (7%).", "The host was relaxed with its symmetry kept. On a coarser k-mesh that both codes took, VASP's gap with the supercell's PAW files differs from our DFT code's in HSE06 by +0.009 eV (+0.9%), and in DD-RSH-CAM by +0.058 eV (+5.8%). The conduction-band bottom is set by our DFT code's gap, so depths below it from VASP's cells would change by as much against VASP's own.", "DD-RSH-CAM's share of exact exchange comes from the electronic permittivity in r²SCAN, and wasn't made self-consistent. Fitted to the screening in the random-phase approximation on r²SCAN's bands, its inverse range is 1.22 Å⁻¹.", "The search can still miss a lower structure. In 91 settled defects of a random sample, twelve further random starting structures at each charge that they held lowered the least energy at some Fermi level by over 0.1 eV in 11, in r²SCAN's first supercell. The median of those falls was 0.4 eV (17% of the gap), and the largest 1.9 eV. Counting unstable charges too, 27 of 424 states fell by over 0.1 eV. This record's values include no such further random structures.", "To scale any error here, 0.1 eV is 9.1% of this crystal's gap in HSE06. The tests and other runs of ours that the methods' notes cite mostly used earlier builds of the programs."], "on r²SCAN": ["At a charge of 0, r²SCAN in our DFT code has a state with opposed moments and no net spin that lies 0.13 eV lower on the same structure. It has a carrier in a wide orbital, which that functional's narrow gap favours, so it may be false.", "Aligned by the mean electrostatic potential, HSE06's valence-band top lies 0.21 eV below r²SCAN's, and its conduction-band bottom 0.11 eV above r²SCAN's, whose gap is 0.78 eV with the supercell's settings. Unless it is said below, a deep level stays put while those edges move, so its depth changes by that edge's shift.", "With r²SCAN, VASP also relaxed the states that are stable or nearly so in a larger supercell, of 128 atoms whose images lie 15.7 Å apart, and corrected them likewise. That changed their energies by +0.13 eV at +1, +0.05 eV at 0, +0.10 eV at −1 and −0.09 eV at −2. In that cell they and the perfect crystal were last relaxed with four k-points in place of one, which by itself changed their energies by up to 0.06 eV, except that a state with a trapped or a widely spread carrier kept one, and takes that change from a state without it. The results include those changes, while the structures and the relaxation that follows a capture are the first cell's. Any other charge takes the change of the nearest one that was repeated. Counting from the valence-band top, the first cell alone gave (0/−1) at 0.36 eV; (−1/−2) at 0.99 eV. A still larger cell might move (−1/−2) and the formation energy by up to as much again, either way.", "No positive state was found to be stable in the gap (though the crossing (+1/0) lies only 0.18 eV inside the valence band).", "At a charge of −2, it has 4 Si at 2.42 Å, where Ge had 4 Si at 2.40 Å. At a charge of −1, with one unpaired electron and 61% of the atoms' spin on two Si, one Cd and two Ge, it has 4 Si at 2.44 to 2.50 Å, where Ge had 4 Si at 2.40 Å. At a charge of 0, with two unpaired electrons and 49% of the atoms' spin on one Cd and three Si, it has 4 Si at 2.47 to 2.56 Å, where Ge had 4 Si at 2.40 Å.", "These energies put the crystal 14 meV per atom above its competing phases of other formulas, which is within the functional's error, so it is taken as level with them, which narrows the chemical potentials' range or fixes them.", "At a charge of 0 the defect can capture an electron from the conduction-band bottom, which frees 0.69 eV. The atoms then move, by 1.5 amu^½ Å in mass-weighted distance, and give 0.15 eV to phonons. By the forces that set off that motion, the phonons' mean energy is 36 meV. Any error in HSE06's gap passes into these energies. In our tests of an earlier version of this method in GaN, emission peaks were 0.15 to 0.9 eV too low, or 4 to 26% of its gap. In r²SCAN a larger supercell with four k-points makes the relaxation energy 47% lower. With those four the defect's level is a partly filled band, which can hide a real Jahn–Teller distortion, so that cell's value may itself be too low. Neither cell's value is known to be right. This capture's own is the first cell's, so it and the distance, Huang–Rhys factor, barrier and emission that go with it can't be trusted. The zero-phonon line doesn't depend on it.", "That near the conduction-band bottom, and at so high a charge, (−1/−2) may not lie in the gap at all, given the error of the correction for the cell's size.", "These further numbers aren't settled. At a charge of −1 the search for a trapped hole found one that is bound by 0.98 eV, but only 15% of it lies on its leading atom.", "These numbers aren't settled, and are only for information. With the Fermi level at the valence-band top, the formation energy came out at 2.87 eV at a charge of +2 and 2.60 eV at +1.", "The chemical potentials rest on energies at 0 K in r²SCAN, by our DFT code, of the elements, the host and any competing phases, each relaxed within its symmetry and searched for lower magnetic states in small cells. Those phases were picked from lists of known and predicted crystals by earlier calculations and learned potentials' estimates, so one may have been missed. Unmeasured cells that seem to be only the host with a little of the guest weren't counted."], "on HSE06": ["Our DFT code then relaxed the perfect cell and five of the defect's structures in HSE06, on the same lattice. The perfect cell's atoms hardly moved. The valence-band top is the perfect cell's highest level, moved by HSE06's step from its k-point to the true top, and the gap of 1.1 eV is HSE06's by our DFT code.", "At each structure's end our DFT code searched for a lower electronic state, with the net spin free. The atoms were held in that search, so it can miss a state that is lower only once they have moved. At a charge of 0 the state that counts is that search's, with no net spin, and lies 0.18 eV below the state with two unpaired electrons from which the search began, which is part of its gain on relaxing.", "With r²SCAN, VASP also relaxed the states that are stable or nearly so in a larger supercell, of 128 atoms whose images lie 15.7 Å apart, and corrected them likewise. That changed their energies by +0.13 eV at +1, +0.05 eV at 0, +0.10 eV at −1 and −0.09 eV at −2. In that cell they and the perfect crystal were last relaxed with four k-points in place of one, which by itself changed their energies by up to 0.06 eV, except that a state with a trapped or a widely spread carrier kept one, and takes that change from a state without it. HSE06 wasn't run in that cell, and its energies at those charges are given the same changes. A still larger cell might move a level by up to as much again, either way. Any other charge takes the change of the nearest one that was repeated.", "As the Fermi level rises through the gap, the defect's charge goes from 0 to −1, then −2. (0/−1) lies 0.54 eV above the valence-band top and 0.56 eV below the conduction-band bottom. (−1/−2) lies 0.71 eV above the valence-band top and 0.38 eV below the conduction-band bottom. No positive state was found to be stable in the gap (though the crossing (+1/0) lies only 0.10 eV inside the valence band).", "Counting from the valence-band top, the study from r²SCAN's energies, in the same gap, has (0/−1) at 0.41 eV; (−1/−2) at 0.80 eV.", "At a charge of −2, it has 4 Si at 2.44 Å, where Ge had 4 Si at 2.40 Å. At a charge of −1, with one unpaired electron and 50% of the atoms' spin on two Si and one Cd, it has 4 Si at 2.44 to 2.50 Å, where Ge had 4 Si at 2.40 Å. At a charge of 0, it has 4 Si at 2.43 to 2.58 Å, where Ge had 4 Si at 2.40 Å.", "The defect's own relaxation in HSE06 gained 0.06 eV at +2, 0.02 eV at +1, 0.19 eV at 0, 0.00 eV at −1 and 0.01 eV at −2.", "At a charge of 0 the defect can capture an electron from the conduction-band bottom, which frees 0.56 eV. The atoms then move, by 1.4 amu^½ Å in mass-weighted distance, and give 0.13 eV to phonons, so the emission peaks at 0.43 eV. By the forces that set off that motion, the phonons' mean energy is 40 meV, and so the Huang–Rhys factor is 3.3. That makes the band 0.17 eV wide at half its height in the cold, and 0.21 eV at 300 K. The two states' parabolas cross 0.35 eV up, which is the classical barrier to capture without light. Any error in HSE06's gap passes into these energies. Stiff modes rule the phonons' mean energy, so the Huang–Rhys factor is a lower bound. This hybrid's light, as it's calculated here, wasn't checked against measurement. This capture's relaxation rests on one k-point in the first supercell, and has no usable check on more. ", "The charge −1 is stable by only 0.08 eV, which is within this method's error, so it may not be stable at all."], "on DD-RSH-CAM": ["Our DFT code then relaxed the perfect cell and five of the defect's structures in DD-RSH-CAM, on the same lattice. The perfect cell's atoms hardly moved. The valence-band top is the perfect cell's highest level, moved by DD-RSH-CAM's step from its k-point to the true top, and the gap of 1.0 eV is DD-RSH-CAM's by our DFT code. DD-RSH-CAM's share of exact exchange falls from 100% at short range to 8% at long range, which is the inverse of the crystal's electronic permittivity, and is half way between at 0.4 Å.", "At each structure's end our DFT code searched for a lower electronic state, with the net spin free. The atoms were held in that search, so it can miss a state that is lower only once they have moved. At a charge of 0 the state that counts is that search's, with no net spin, and lies 0.21 eV below the state with two unpaired electrons from which the search began, which is part of its gain on relaxing.", "With r²SCAN, VASP also relaxed the states that are stable or nearly so in a larger supercell, of 128 atoms whose images lie 15.7 Å apart, and corrected them likewise. That changed their energies by +0.13 eV at +1, +0.05 eV at 0, +0.10 eV at −1 and −0.09 eV at −2. In that cell they and the perfect crystal were last relaxed with four k-points in place of one, which by itself changed their energies by up to 0.06 eV, except that a state with a trapped or a widely spread carrier kept one, and takes that change from a state without it. DD-RSH-CAM wasn't run in that cell, and its energies at those charges are given the same changes. A still larger cell might move a level by up to as much again, either way. Any other charge takes the change of the nearest one that was repeated.", "As the Fermi level rises through the gap, the defect's charge goes from 0 to −1, then −2. (0/−1) lies 0.58 eV above the valence-band top and 0.43 eV below the conduction-band bottom. (−1/−2) lies 0.74 eV above the valence-band top and 0.27 eV below the conduction-band bottom. No positive state was found to be stable in the gap (though the crossing (+1/0) lies only 0.07 eV inside the valence band).", "Counting from the valence-band top, the study from r²SCAN's energies, in HSE06's gap of 1.1 eV, has (0/−1) at 0.41 eV; (−1/−2) at 0.80 eV. That puts (0/−1) 0.69 eV and (−1/−2) 0.30 eV below HSE06's conduction-band bottom.", "At a charge of −2, it has 4 Si at 2.45 Å, where Ge had 4 Si at 2.40 Å. At a charge of −1, with one unpaired electron and 49% of the atoms' spin on two Si and one Cd, it has 4 Si at 2.45 to 2.52 Å, where Ge had 4 Si at 2.40 Å. At a charge of 0, it has 4 Si at 2.44 to 2.58 Å, where Ge had 4 Si at 2.40 Å.", "The defect's own relaxation in DD-RSH-CAM gained 0.06 eV at +2, 0.02 eV at +1, 0.22 eV at 0, 0.00 eV at −1 and 0.01 eV at −2.", "At a charge of −1 the defect can capture a hole from the valence-band top, which frees 0.58 eV. The atoms then move, by 1.1 amu^½ Å in mass-weighted distance, and give 0.08 eV to phonons, so the emission peaks at 0.49 eV. The two states' parabolas cross 0.73 eV up, which is the classical barrier to capture without light. Any error in DD-RSH-CAM's gap passes into these energies. With the atoms held, the captured hole's level lies near its band as the supercell's own run has that, which needn't be at the edge from which these energies count. So it may be mixed with that band's states, which would weaken the forces, and the phonons' energy, the Huang–Rhys factor and any emission's width aren't settled. This hybrid's light, as it's calculated here, wasn't checked against measurement. This capture's relaxation rests on one k-point in the first supercell, and has no usable check on more. ", "That near the conduction-band bottom, and at so high a charge, (−1/−2) may not lie in the gap at all, given the error of the correction for the cell's size.", "The charge −1 is stable by only 0.08 eV, which is within this method's error, so it may not be stable at all."]}, "run_times": ["HSE06 single point, with a search for lower states, in our DFT code (54 atoms): 113 s on 8 vCPUs (AMD EPYC).", "HSE06 relaxation, with a search for lower states, in our DFT code (54 atoms): 66 s on 8 vCPUs (AMD EPYC).", "HSE06 band edges of the host in our DFT code (2 atoms): 5 s on 16 vCPUs (AMD EPYC).", "HSE06 relaxation, with a search for lower states, in our DFT code, 5 runs (54 atoms): 18 to 32 s each on one H200.", "DD-RSH-CAM single point, with a search for lower states, in our DFT code (54 atoms): 104 s on 8 vCPUs (AMD EPYC).", "DD-RSH-CAM relaxation, with a search for lower states, in our DFT code (54 atoms): 64 s on 8 vCPUs (AMD EPYC).", "DD-RSH-CAM band edges of the host in our DFT code (2 atoms): 7 s on 16 vCPUs (AMD EPYC).", "DD-RSH-CAM relaxation, with a search for lower states, in our DFT code, 5 runs (54 atoms): 21 to 88 s each on one H200.", "HSE06 single point, with a search for lower states, in our DFT code (54 atoms): 14 s on one H100.", "DD-RSH-CAM single point, with a search for lower states, in our DFT code (54 atoms): 14 s on one H200.", "HSE06 single point of a reference in our DFT code, 2 runs (2 atoms): 16 to 17 s each on 8 vCPUs (AMD EPYC).", "r²SCAN single point, with a search for lower states, in our DFT code, 4 runs (54 atoms): 26 to 115 s each on 8 vCPUs (AMD EPYC).", "r²SCAN single point of a reference in our DFT code, 2 runs (2 atoms): 4 to 5 s each on 8 vCPUs (AMD EPYC).", "G₀W₀ of the host in our DFT code (2 atoms): 6 s on 16 vCPUs (AMD EPYC).", "G₀W₀ of a doped supercell in our DFT code (54 atoms): 37 s on 16 vCPUs (AMD EPYC)."]}